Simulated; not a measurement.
{"series": "on α-cristobalite SiO₂(101) with 4.9 single silanols per nm²: ZrL₄ binds at O–H and loses L as HL", "what_changes": "the ligand L", "about": "These values are gathered from the members' own records, and the series may have further members that aren't given here. A pair of members is compared in the methods that have both. The methods disagree on it if two put it in opposite orders, each by more than any stated margin, and it's otherwise too close to tell if one is within that margin. Signs are counted likewise. A percentage is null where the mean size is within the margin. Agreement between methods doesn't show that they're right.", "quantities": [{"quantity": "the adsorption energy, in eV", "methods_and_checks": ["Plane-wave PAW DFT on slabs in VASP 6.6.1, with no zero-point terms. A learned potential proposed the structures, r²SCAN+rVV10 converged them, and any other method is a single point on those. This sort of step missed our check against measurements. Against 4 measured apparent activation energies, of silanes with silica's OH and of water with Al–CH₃, with zero-point terms added, r²SCAN+rVV10 was off by 0.27 eV on average (31% of their mean size), and too low in 2. On the same structures the error was 0.26 eV (30%) in HSE06-D3(BJ), 0.28 eV (33%) in rev-vdW-DF2, 0.48 eV (56%) in RPBE. Of 5 differences over 0.3 eV between those cases, r²SCAN+rVV10 had the right sign in 3, and was off by 0.45 eV (55%) on average. One reference was measured in supercritical CO₂, and one is our slope through two measured rates. No barrier of a metal precursor, or on a nitride, was checked. As a rough test of energies, one molecule's ligand exchanges in r²SCAN+rVV10 released this share of a whole cycle's measured heat, which includes the film's condensation: 72% for Al₂O₃. These checks, and any counts of repeated searches, are from calculations in our DFT code, another code. On our DFT code's structures for 81 cases, VASP's barriers and energies differed from that code's by a mean 0.016 eV in r²SCAN+rVV10 (1.4% of their mean size), by 0.009 eV or less in HSE06-D3(BJ) and RPBE (under 1%), and by 0.031 eV in rev-vdW-DF2 (3%). In the 38 quickest of 64 cases that were repeated whole, r²SCAN+rVV10's values differed by a median 0.013 eV (1%). But three of those searches ended with another path or site, and had values up to fourfold, or 1.5 eV, apart. RPBE has no dispersion term, so can put a state that dispersion binds, as it does a large adsorbed molecule, far too high. The methods' agreement is therefore also counted without it. A value “on a cluster” is a hybrid's on the slab, corrected to the named method on a cluster that is cut from it, and so isn't independent of that hybrid's."], "members": [{"member": "Br", "r²SCAN+rVV10": -1.1, "HSE06-D3(BJ)": -1.23, "rev-vdW-DF2": -0.92, "RPBE": 0.35, "ωB97M-V on a cluster": -1.34}, {"member": "I", "note": "Its own record lists a doubt.", "r²SCAN+rVV10": -1.04, "HSE06-D3(BJ)": -1.32, "rev-vdW-DF2": -0.93, "RPBE": 0.17, "ωB97M-V on a cluster": -1.33}, {"member": "NEt₂", "note": "Its own record lists a doubt. Its largest rise ends at a product far above its lowest.", "r²SCAN+rVV10": -1.25, "HSE06-D3(BJ)": -1.23, "rev-vdW-DF2": -1.1, "RPBE": 0.72, "ωB97M-V on a cluster": -1.25}], "agreement": {"margin": 0.03, "all methods but RPBE and ωB97M-V on a cluster": {"on_each_member's_sign": {"agree": 3, "disagree": 0}, "on_each_pair's_order": {"agree": 0, "disagree": 2, "too_close_to_tell": 1}}, "all methods": {"on_each_member's_sign": {"agree": 0, "disagree": 3}, "on_each_pair's_order": {"agree": 0, "disagree": 3}}, "HSE06-D3(BJ) against r²SCAN+rVV10": {"on_each_member's_sign": {"agree": 3, "disagree": 0}, "on_each_pair's_order": {"agree": 0, "disagree": 2, "too_close_to_tell": 1}, "mean_difference": -0.13, "mean_absolute_difference_as_percent_of_the_mean_size": 12.7, "mean_absolute_difference_in_changes_between_members_as_percent_of_their_mean_size": 142.9}, "rev-vdW-DF2 against r²SCAN+rVV10": {"on_each_member's_sign": {"agree": 3, "disagree": 0}, "on_each_pair's_order": {"agree": 2, "disagree": 0, "too_close_to_tell": 1}, "mean_difference": 0.147, "mean_absolute_difference_as_percent_of_the_mean_size": 13.0, "mean_absolute_difference_in_changes_between_members_as_percent_of_their_mean_size": 33.3}, "RPBE against r²SCAN+rVV10": {"on_each_member's_sign": {"agree": 0, "disagree": 3}, "on_each_pair's_order": {"agree": 0, "disagree": 3}, "mean_difference": 1.54, "mean_absolute_difference_as_percent_of_the_mean_size": 136.6, "mean_absolute_difference_in_changes_between_members_as_percent_of_their_mean_size": 361.9}, "ωB97M-V on a cluster against r²SCAN+rVV10": {"on_each_member's_sign": {"agree": 3, "disagree": 0}, "on_each_pair's_order": {"agree": 0, "disagree": 2, "too_close_to_tell": 1}, "mean_difference": -0.177, "mean_absolute_difference_as_percent_of_the_mean_size": 15.6, "mean_absolute_difference_in_changes_between_members_as_percent_of_their_mean_size": 138.1}}}, {"quantity": "the reaction energy, in eV", "methods_and_checks": ["Plane-wave PAW DFT on slabs in VASP 6.6.1, with no zero-point terms. A learned potential proposed the structures, r²SCAN+rVV10 converged them, and any other method is a single point on those. This sort of step missed our check against measurements. Against 4 measured apparent activation energies, of silanes with silica's OH and of water with Al–CH₃, with zero-point terms added, r²SCAN+rVV10 was off by 0.27 eV on average (31% of their mean size), and too low in 2. On the same structures the error was 0.26 eV (30%) in HSE06-D3(BJ), 0.28 eV (33%) in rev-vdW-DF2, 0.48 eV (56%) in RPBE. Of 5 differences over 0.3 eV between those cases, r²SCAN+rVV10 had the right sign in 3, and was off by 0.45 eV (55%) on average. One reference was measured in supercritical CO₂, and one is our slope through two measured rates. No barrier of a metal precursor, or on a nitride, was checked. As a rough test of energies, one molecule's ligand exchanges in r²SCAN+rVV10 released this share of a whole cycle's measured heat, which includes the film's condensation: 72% for Al₂O₃. These checks, and any counts of repeated searches, are from calculations in our DFT code, another code. On our DFT code's structures for 81 cases, VASP's barriers and energies differed from that code's by a mean 0.016 eV in r²SCAN+rVV10 (1.4% of their mean size), by 0.009 eV or less in HSE06-D3(BJ) and RPBE (under 1%), and by 0.031 eV in rev-vdW-DF2 (3%). In the 38 quickest of 64 cases that were repeated whole, r²SCAN+rVV10's values differed by a median 0.013 eV (1%). But three of those searches ended with another path or site, and had values up to fourfold, or 1.5 eV, apart. RPBE has no dispersion term, so can put a state that dispersion binds, as it does a large adsorbed molecule, far too high. The methods' agreement is therefore also counted without it. A value “on a cluster” is a hybrid's on the slab, corrected to the named method on a cluster that is cut from it, and so isn't independent of that hybrid's."], "members": [{"member": "Br", "r²SCAN+rVV10": -0.58, "HSE06-D3(BJ)": -0.72, "rev-vdW-DF2": -0.49, "RPBE": 0.25}, {"member": "I", "note": "Its own record lists a doubt.", "r²SCAN+rVV10": -0.67, "HSE06-D3(BJ)": -0.85, "rev-vdW-DF2": -0.59, "RPBE": 0.24}, {"member": "NEt₂", "note": "Its own record lists a doubt. Its largest rise ends at a product far above its lowest.", "r²SCAN+rVV10": -2.19, "HSE06-D3(BJ)": -2.19, "rev-vdW-DF2": -1.99, "RPBE": -0.71}], "agreement": {"margin": 0.03, "all methods but RPBE": {"on_each_member's_sign": {"agree": 3, "disagree": 0}, "on_each_pair's_order": {"agree": 3, "disagree": 0}}, "all methods": {"on_each_member's_sign": {"agree": 1, "disagree": 2}, "on_each_pair's_order": {"agree": 2, "disagree": 0, "too_close_to_tell": 1}}, "HSE06-D3(BJ) against r²SCAN+rVV10": {"on_each_member's_sign": {"agree": 3, "disagree": 0}, "on_each_pair's_order": {"agree": 3, "disagree": 0}, "mean_difference": -0.107, "mean_absolute_difference_as_percent_of_the_mean_size": 9.3, "mean_absolute_difference_in_changes_between_members_as_percent_of_their_mean_size": 11.2}, "rev-vdW-DF2 against r²SCAN+rVV10": {"on_each_member's_sign": {"agree": 3, "disagree": 0}, "on_each_pair's_order": {"agree": 3, "disagree": 0}, "mean_difference": 0.123, "mean_absolute_difference_as_percent_of_the_mean_size": 10.8, "mean_absolute_difference_in_changes_between_members_as_percent_of_their_mean_size": 7.5}, "RPBE against r²SCAN+rVV10": {"on_each_member's_sign": {"agree": 1, "disagree": 2}, "on_each_pair's_order": {"agree": 2, "disagree": 0, "too_close_to_tell": 1}, "mean_difference": 1.07, "mean_absolute_difference_as_percent_of_the_mean_size": 93.6, "mean_absolute_difference_in_changes_between_members_as_percent_of_their_mean_size": 40.4}}}]}